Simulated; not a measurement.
{"formula": "Y2Ir4InSn3", "space_group": "P-4m2", "property": "optical response and colour of a metal", "method": {"name": "r²SCAN", "program": "dft", "known_error": "In our tests on 21 metals, its reflectance near 633 nm missed the measured one by 4 percentage points in the median, but by 19 to 28 in copper, TiN and AuAl₂, and in an earlier test by 38 in VN."}, "notes": ["The spectrum is that of independent particles, without local fields or spin–orbit coupling. The free electrons' damping isn't calculated, but taken as 0.1 eV. The transitions between bands are smeared by 0.1 eV, and their lifetimes, which would smooth peaks and dips, are left out.", "A reflectance is a flat surface's at normal incidence, and the colour is that of its mirror reflection in daylight. They and ε are means over polarisations. The film is free-standing and has that mean ε, and the sunlight is AM1.5G. The sphere is far smaller than the wavelength, and a value for a range is a mean over photon energy.", "The lowest plasmon is taken as the first energy at which ε₁ rises through zero with an ε₂ under 2, or under 5 if that zero is sharp. The strongest peak of energy loss can lie far higher. Over 8 eV ε₁ often grazes zero, so the plasmon can be many eV wide, and another zero could have counted. Its energy hasn't been tested against measurement."], "values": {"unscreened_plasma_energy_of_free_electrons_eV": 3.77, "least_unscreened_plasma_energy_over_polarisations_eV": 2.98, "polarisation_of_plasmon_and_onset": "across c", "lowest_plasmon_eV": 13.92, "interband_onset_eV": null, "reflectance_percent": {"450 nm": 45, "550 nm": 50, "633 nm": 50, "650 nm": 50}, "permittivity_at_633_nm": {"ε1": 1.2, "ε2": 16}, "interband_ε2": {"0.5 eV": 58, "0.75 eV": 39, "1 eV": 26, "1.25 eV": 22, "1.5 eV": 18, "2 eV": 16, "3 eV": 12, "5 eV": 7.8}, "colour_CIELAB": {"L*": 76, "a*": -2, "b*": 4, "C*": 4}, "sunlight_absorbed_by_an_opaque_piece_percent": 45, "daylight_through_a_10_nm_film_percent": 28, "width_of_hyperbolic_range_eV": 0.0, "absorption_of_a_small_sphere_in_water_um2_per_um3": {"400 to 700 nm": 18, "700 to 1350 nm": 6.5}, "mean_interband_ε2_from_800_to_2500_nm": 31}, "structure": {"cell": {"a": 4.321, "c": 11.21}, "sites": [["Y", "2g", 0, 0.5, 0.2429], ["Ir", "1a", 0, 0, 0], ["Ir", "1b", 0.5, 0.5, 0], ["Ir", "2g", 0, 0.5, 0.6417], ["In", "1c", 0.5, 0.5, 0.5], ["Sn", "1d", 0, 0, 0.5], ["Sn", "2g", 0, 0.5, 0.8693]], "relaxed_in": "r²SCAN", "starting_structure": "a guess, made by putting other elements into a known structure and scaling its cell"}, "ground_state": {"method": "r²SCAN", "program": "dft", "energy_above_hull_meV_per_atom": 116, "magnetic_order": "none"}, "notes_on_the_results": {"notes": ["The free electrons' plasma energy is 3.77 eV (4.1 across c and 3.0 along c). The plasmon is given for light polarised across c, where the crystal conducts best. That polarisation's ε₁ first rises through zero at 1.04 eV, but with an ε₂ of 15 that is too damped to count as a plasmon. The lowest zero that is sharp, or has little loss, is the plasmon at 13.92 eV.", "For light polarised across c, the ε₂ of the transitions between bands is already over 1 at 0.3 eV, the lowest energy that is looked at, so no onset is given. A clear window, in which it stays under 1 just above the plasmon, is looked for only where the plasmon lies under 5 eV.", "At 633 nm, by axis, ε is 2.6 + 18i across c and −1.4 + 13i along c.", "The absorption of a small sphere of it in water has no strong, clear peak between 0.5 and 5 eV, but rises to 56 μm² per μm³ by 5 eV. The sphere's plasmon needs ε₁ near −3.5 and a small ε₂.", "From 1.05 eV to 2.03 eV, ε₁ is negative for one polarisation and positive for another, and that is the widest of several such stretches. But to count as hyperbolic it has to be larger in size than ε₂ in both, and no such range is 0.05 eV wide. Within that stretch it comes nearest at 1.16 eV, where ε is 6.2 + 18i across c and −28 + 33i along c."]}, "run_times": {"this_property": ["r²SCAN single point with independent-particle optics (10 atoms, 294 k-points, 147-point k-mesh for the optics, 166 bands, k·p interpolation between the k-points): 61 s on 4 vCPUs (AMD EPYC)."]}}